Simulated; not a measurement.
{"formula": "SrB2O4", "space_group": "Pbcn", "property": "effective masses", "method": {"name": "r²SCAN without spin–orbit coupling or phonons, as the bare bands' conductivity masses, averaged over each edge's carriers at 300 K", "program": "The DFT code and BoltzTraP2 26.3.1"}, "notes": ["A carrier's mass is the harmonic mean over directions.", "The distance to the next band is the least at one k-point, among the states within 0.1 eV of the edge.", "Coordinates of k are in the reciprocal axes of the conventional cell.", "The remaining notes are on the crystal's structure and ground state.", "A real form can lie above another if it is made at high pressure or temperature. DFT can also misrank two forms, as r²SCAN puts rutile above anatase, and hcp Co above bcc.", "The gap in r²SCAN is typically 20 to 30% too narrow, by our tests."], "caution": "Some of these results are doubtful; see the notes after them.", "values": {"electron_mass_mₑ": 0.53, "electron_masses_by_direction_mₑ": {"along c": 0.39, "along b": 0.6, "along a": 0.67}, "electron_density_of_states_mass_mₑ": 0.53, "effective_density_of_conduction_states_at_300_K_per_cm3": 9.8e+18, "conduction_bottom_at": "Γ", "distance_to_the_next_conduction_band_eV": 0.59, "hole_mass_mₑ": 3.4, "hole_masses_by_direction_mₑ": {"along b": 1.6, "along a": 6.3, "along c": 11}, "hole_density_of_states_mass_mₑ": 5.6, "effective_density_of_valence_states_at_300_K_per_cm3": 3.3e+20, "valence_top_at": "zone-boundary point k = (0, 0.5, 0)", "distance_to_the_next_valence_band_eV": 0.0}, "structure": {"cell": {"a": 12.033, "b": 4.343, "c": 6.583}, "sites": [["Sr", "4c", 0, 0.2383, 0.25], ["B", "8d", 0.1943, 0.3307, 0.6261], ["O", "8d", 0.0909, 0.2364, 0.5944], ["O", "8d", 0.2112, 0.3502, 0.147]], "relaxed_in": "r²SCAN", "starting_structure": "a measured one from the Crystallography Open Database"}, "ground_state": {"method": "r²SCAN", "program": "dft", "energy_above_hull_meV_per_atom": 7, "magnetic_order": "none"}, "notes_on_the_results": {"notes": ["Two bands meet at the valence top.", "The remaining notes are on the crystal's structure and ground state.", "The crystal lies 7 meV per atom above another structure of this formula, one built by analogy with a form of SrB₂S₄, in space group P2_1/c."], "on_the_method": {"known_error": "We have no test on bands as narrow as its holes', whose masses depend strongly on the functional, and whose real carriers often hop as small polarons, while in our tests the electrons' masses of 12 semiconductors were 8% off HSE06's."}}, "run_times": {"this_property": ["r²SCAN single point with band energies, 6 runs (28 atoms, 24 k-points): from 9 s (bands at 51 k-points) to 57 s (bands at 320 k-points) on 16 vCPUs (AMD EPYC), summing to 2.6 min.", "BoltzTraP2, band interpolation and Boltzmann transport (28 atoms, 10 bands, 518 irreducible k-points): 20 s on 4 vCPUs (AMD EPYC).", "Together these used 44 vCPU-minutes."]}}